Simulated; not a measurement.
{"reaction": "MoOCl3 → MoCl3 + O", "what": "Loss of O from trichlorooxomolybdenum as an atom, in the gas", "about": "Each species is calculated as one uncharged molecule in vacuum, in its lowest form found, whatever its form in a real solid, liquid or vapour. Molecules are chosen to fill series, and some have never been made.", "series": ["Loss of O from MOCl3 as an atom, in the gas", "Loss of O from Mo(O)Z3 as an atom, in the gas"], "method": {"program": "The DFT code, in Gaussian basis sets, with all electrons and scalar relativity (X2C).", "structures": "Shapes, conformers and spins were searched with the learned potential OrbMol-v2. The lowest few of each spin were then relaxed in PBE0-D3(BJ), which also gave the harmonic vibrations. That used x2c-TZVPPall on C and H, and the energies' basis on other atoms.", "energies": "Single points on those structures, each with a search for lower electronic states, in x2c-TZVPPall (quadruple zeta from K on) with added diffuse functions, and with no counterpoise correction. Open shells are unrestricted, and so is a singlet where that lowers it. Each species has the spin that is lowest in ωB97M-V, which is the main method. ωB97M(2) is a double hybrid. Its second-order term can fail badly for a partly filled d shell, above all in the first row.", "CCSD(T)": "On restricted Hartree–Fock orbitals, in x2c-TZVPPall, plus MP2's change on going to x2c-QZVPPall with added diffuse functions. Hf to Hg instead have cc-pwCVTZ-PP and cc-pwCVQZ-PP, with core potentials. The valence is correlated, with any shells just under it, and the rest is frozen. It isn't extrapolated to a complete basis.", "thermal_terms": "An ideal gas at 1 bar, of rigid rotors with PBE0-D3(BJ)'s unscaled harmonic vibrations. The entropy of modes under about 100 cm⁻¹ is damped by Grimme's formula. Only one conformer counts, so entropies and free energies of floppy molecules are rough. All the methods share these terms, and the spin–orbit shift.", "charges_and_bond_orders": "Intrinsic charges and spin populations come from the DFT code's own form of intrinsic atomic orbitals, and bond orders are Wiberg–Mayer indices in similar orbitals.", "spin_orbit_coupling": "Its shift is that of self-consistent two-component PBE0, in a triple-zeta basis with spin–orbit core potentials on heavy atoms. A light degenerate radical has its first-order lowering instead, and a free F, Cl or Br atom has its hydride's shift plus that lowering (an atom's from the DFT code's built-in PBE atom)."}, "check_against_measurements": "This reaction counts as unchecked, as the check had too few cases like it. On 30 measured transition metals' bond enthalpies (nearly all to F, Cl or methyl, and none of them to Zr or Hf), ωB97M-V is off by a mean of 18 kJ/mol (4.8%), and passes the marks that were set beforehand.", "check_of_the_search": "Of 139 random reactions that were searched again, with 2.5 times the effort and other random starts, 0 of 263 species and 2 of 32 saddles came out over 4 kJ/mol lower. The largest fall in a barrier was 41 kJ/mol (13%). The reaction enthalpies moved by a mean of 0.1 kJ/mol (0.04%). That leaves out 1 whose repeat hadn't ended.", "products_less_reactants": {"enthalpy_at_298_K_kJ_per_mol": {"ωB97M-V": 565.7, "PBE0-D3(BJ)": 567.3, "r²SCAN-D4": 613.5, "ωB97M(2)": 612.1, "CCSD(T)": 586.4}, "agreement": "The 5 values agree on its sign. They span 48 kJ/mol, or 8% of ωB97M-V's.", "its_parts_kJ_per_mol": {"ωB97M-V electronic energy": 571.9, "spin–orbit shift": -1.0, "PBE0-D3(BJ) zero-point energy": -8.8, "heating to 298 K": 3.7}, "PBE0-D3(BJ)_entropy_at_298_K_J_per_mol_K": 131, "ωB97M-V_Gibbs_energy_at_1_bar_kJ_per_mol": {"298 K": 527, "500 K": 500, "700 K": 473}, "D3(BJ)_dispersion's_part_of_PBE0's_value_kJ_per_mol": 5.2}, "the_broken_bond_in_PBE0-D3(BJ)": {"ligand": "O", "distances_Å": {"Mo–O": 1.642}, "bond_order": 2.01, "relaxed_force_constant_N_per_m": 916, "ligand's_intrinsic_charge_e": -0.41, "ligand's_Bader_charge_e": -0.73, "electronic_energy_to_part_the_unrelaxed_fragments_kJ_per_mol": 612, "their_relaxation_afterwards_kJ_per_mol": {"the rest": -39, "the ligand": 0}}, "ceilings_on_the_rate": {"method": "A rough ceiling, as no path was searched: the equilibrium constant, times the rate at which the two products would rejoin if every collision of hard spheres 5 Å across did so, and at most kT/h. A barrier to rejoining, a change of spin or the need to line up makes the real rate lower, perhaps by powers of ten. It's the forward rate alone, in the high-pressure limit, so a small molecule at a reactor's pressure can be far slower, and a surface far faster. The rates aren't checked against measurements, and an error of 10 kJ/mol changes one 8-fold at 300 °C. The methods share their entropies, whose error can be tenfold too, and isn't in the spread.", "200 °C": {"log10_of_the_rate_per_s": {"ωB97M-V": -45.6, "PBE0-D3(BJ)": -45.8, "r²SCAN-D4": -50.8, "ωB97M(2)": -50.7, "CCSD(T)": -47.9}, "spread_across_methods_in_powers_of_ten": 5.3, "in_ωB97M-V": {"set_by": "the products' parting", "ΔH_kJ_per_mol": 566, "log10_of_the_prefactor_of_exp(−ΔH/RT)_per_s": 16.9}}, "300 °C": {"log10_of_the_rate_per_s": {"ωB97M-V": -34.7, "PBE0-D3(BJ)": -34.9, "r²SCAN-D4": -39.1, "ωB97M(2)": -38.9, "CCSD(T)": -36.6}, "spread_across_methods_in_powers_of_ten": 4.3, "in_ωB97M-V": {"set_by": "the products' parting", "ΔH_kJ_per_mol": 566, "log10_of_the_prefactor_of_exp(−ΔH/RT)_per_s": 16.9}}, "400 °C": {"log10_of_the_rate_per_s": {"ωB97M-V": -27.1, "PBE0-D3(BJ)": -27.2, "r²SCAN-D4": -30.8, "ωB97M(2)": -30.7, "CCSD(T)": -28.7}, "spread_across_methods_in_powers_of_ten": 3.7, "in_ωB97M-V": {"set_by": "the products' parting", "ΔH_kJ_per_mol": 566, "log10_of_the_prefactor_of_exp(−ΔH/RT)_per_s": 16.9}}}, "species": [{"species": "MoOCl3", "name": "trichlorooxomolybdenum", "formula": "Cl3MoO", "spin": "doublet", "⟨S²⟩_in_ωB97M-V": 0.755, "starts_relaxed": {"by the learned potential": 16, "by DFT, until clearly higher": 5}, "in_PBE0-D3(BJ)": {"bonds_to_the_centre": [{"ligand": "O", "count": 1, "distances_Å": {"Mo–O": 1.642}, "bond_order": 2.01, "relaxed_force_constant_N_per_m": 916, "ligand's_intrinsic_charge_e": -0.41}, {"ligand": "Cl", "count": 3, "distances_Å": {"Mo–Cl": 2.248}, "bond_order": 0.91, "relaxed_force_constant_N_per_m": 267, "ligand's_intrinsic_charge_e": -0.33}], "angles_degrees": {"Cl–Mo–Cl": [103, 114], "Cl–Mo–O": [104, 115]}, "centre's_charge_e": {"intrinsic": 1.36, "Bader": 2.18}, "centre's_intrinsic_spin_population": 0.85, "dipole_moment_D": 0.84, "highest_filled_level_eV": -7.22, "orbital_gap_eV": 2.99, "zero_point_energy_kJ_per_mol": 18.0, "entropy_at_298_K_J_per_mol_K": 374, "strongest_harmonic_infrared_bands_[cm⁻¹,km/mol]": [[146, 5], [235, 2], [406, 17], [435, 208], [1075, 168]], "atoms_Å": "Mo 0.000 0.000 0.000; O -0.150 -1.288 -1.007; Cl -1.936 0.853 0.760; Cl 0.921 -0.864 1.856; Cl 1.513 1.541 -0.625"}}, {"species": "MoCl3", "name": "molybdenum trichloride", "formula": "Cl3Mo", "spin": "quartet", "⟨S²⟩_in_ωB97M-V": 3.764, "spins_tried": ["doublet", "quartet"], "electronic_energies_of_other_low_spins_over_this_one_kJ_per_mol": {"broken-symmetry doublet (a mixture of spins, with ⟨S²⟩ = 1.70 in ωB97M-V)": {"ωB97M-V": 62.2, "PBE0-D3(BJ)": 64.0, "r²SCAN-D4": 52.4, "ωB97M(2)": 66.1}}, "starts_relaxed": {"by the learned potential": 22, "by DFT, until clearly higher": 10}, "in_PBE0-D3(BJ)": {"bonds_to_the_centre": [{"ligand": "Cl", "count": 3, "distances_Å": {"Mo–Cl": 2.239}, "bond_order": 0.98, "relaxed_force_constant_N_per_m": 265, "ligand's_intrinsic_charge_e": -0.34}], "angles_degrees": {"Cl–Mo–Cl": [120]}, "centre's_charge_e": {"intrinsic": 1.01, "Bader": 1.56}, "centre's_intrinsic_spin_population": 2.93, "dipole_moment_D": 0.0, "highest_filled_level_eV": -7.32, "orbital_gap_eV": 3.84, "zero_point_energy_kJ_per_mol": 9.2, "entropy_at_298_K_J_per_mol_K": 345, "strongest_harmonic_infrared_bands_[cm⁻¹,km/mol]": [[444, 205]], "atoms_Å": "Mo 0.000 0.000 0.000; Cl 1.076 -1.311 -1.461; Cl 0.026 2.223 -0.260; Cl -1.102 -0.912 1.721"}}, {"species": "O", "name": "oxygen atom", "formula": "O", "smiles": "[O]", "spin": "triplet", "⟨S²⟩_in_ωB97M-V": 2.004}], "run_times": ["search over shapes, conformers and spins, with the learned potential OrbMol-v2, 2 runs (4 to 5 atoms): 18 to 19 s each on 4 vCPUs (AMD EPYC).", "PBE0-D3(BJ) relaxations and vibrations, in the DFT code, 3 runs (1 to 5 atoms): 5 to 1,674 s each on 4 vCPUs (AMD EPYC, Intel Xeon).", "single points in four functionals, with PBE0's charges and bond orders, in the DFT code, 4 runs (1 to 5 atoms): 4 to 195 s each on 4 vCPUs (AMD EPYC).", "PBE0 single points without and with spin–orbit coupling, in the DFT code, 3 runs (1 to 5 atoms): 5 to 45 s each on 4 vCPUs (AMD EPYC).", "CCSD(T) in a triple-zeta basis, and MP2 in a quadruple-zeta one, in the DFT code, 2 runs (4 to 5 atoms): 115 to 286 s each on 8 vCPUs (AMD EPYC).", "CCSD(T) in a triple-zeta basis, and MP2 in a quadruple-zeta one, in the DFT code (1 atoms): 4 s on 4 vCPUs (AMD EPYC).", "PBE0-D3(BJ) single points of the two unrelaxed fragments, in the DFT code (4 atoms): 10 s on 4 vCPUs (AMD EPYC)."]}